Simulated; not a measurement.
{"formula": "SrCN2", "space_group": "R-3m", "property": "point defect", "of": {"defect": "Li on Sr's site"}, "method": {"name": "HSE06 supercell at one k-point, with the atoms held where r²SCAN left them after a search in PBEsol, and corrected for its size", "program": "VASP 6.6.1, with our DFT code for the band gap and the permittivities, and pydefect 0.10.1 for the correction", "known_error": "Only two deep acceptors' levels were checked, which were 0.06 and 0.13 eV deeper than measured; it binds localised holes less deeply than our study in r²SCAN, by up to 2 eV in the widest gaps."}, "notes": ["Charges from +1 to −1 were calculated, in a supercell of 48 atoms whose images lie 9.7 Å apart. There, at one mean-value k-point, away from Γ, VASP relaxed five defect structures with PBEsol, and then, with r²SCAN, the best at each charge that the defect held. A relaxation stops, often at its first step in the second functional, once it is predicted to gain under 4 meV more in the first or 8 meV in the second, and that gain is counted. One that runs out of steps may have up to 50 meV left. The size correction (after Kumagai and Oba) uses a static permittivity of 6.2 to 9.5 by axis.", "The remaining notes are on the crystal's structure and ground state.", "The gap in r²SCAN is typically 20 to 30% too narrow, by our tests."], "caution": "Some of these results are doubtful; see the notes after them.", "values": {"host_band_gap_eV": 4.38, "stable_charges": [0, -1], "further_charges_may_be_stable": true, "transition_levels": [{"charges": "0/-1", "above_valence_band_eV": null, "below_conduction_band_eV": null}]}, "structure": {"cell": {"a": 3.973, "c": 15.095}, "sites": [["Sr", "3a", 0, 0, 0], ["C", "3b", 0, 0, 0.5], ["N", "6c", 0, 0, 0.4185]], "relaxed_in": "r²SCAN", "starting_structure": "a measured one from the Crystallography Open Database"}, "ground_state": {"method": "r²SCAN", "program": "our DFT code", "energy_above_hull_meV_per_atom": 0, "magnetic_order": "none"}, "notes_on_the_results": {"notes": ["VASP then ran HSE06 on two of the defect's structures and on the perfect cell, with the atoms held. Those are the states that were stable in r²SCAN or might become so, and the hybrid hasn't tested any other charge. The valence-band top is the perfect cell's highest level, moved by r²SCAN's step from its k-point to the true top, and the gap of 4.4 eV is HSE06's by our DFT code.", "As the Fermi level rises through the gap, the defect's charge goes from 0 to −1. (0/−1) isn't settled: at a charge of 0, the study in r²SCAN, with self-interaction taken out, traps its hole, and the hybrid binds it less than that study does, and by under 0.6 eV if at all, on a structure from that study. It isn't known whether the defect can turn positive.", "Counting from the valence-band top, the study from r²SCAN's energies, in the same gap, has (0/−1) at 1.28 eV. That study's energy at a charge of 0 isn't plain r²SCAN's, whose self-interaction tends to spread a carrier. The trapped hole's energy is taken from its orbital, as calculated in the same structure without that carrier.", "At a charge of −1, it has 3 N at 2.07 to 2.11 Å, where Sr had 6 N at 2.63 Å (of which 3 N are now 3.53 to 3.63 Å away), and lies 0.9 Å off the site.", "With self-interaction taken out, the study in r²SCAN traps a hole 1.28 eV from the valence-band top, at a charge of 0. Methods can differ by half an eV or more on such a carrier, even on one structure.", "These further numbers aren't settled. A state at a charge of 0 isn't counted, since a carrier is bound less than in r²SCAN with its self-interaction taken out. If it is counted, then by HSE06's own states, at 0 and −1, (0/−1) lies 0.44 eV above the valence-band top.", "Places off the site weren't searched at a charge of −1, and so small an ion may lie lower at one. Only the nearest neighbours are listed, so longer bonds may be left out.", "No starting structure put a second hole into the first one's distortion, so a state with two may lie lower than any here, which would deepen its level or add one.", "HSE06 often makes so wide a gap too narrow, by a few tenths of an eV or, in the widest, by over 2 eV, so levels may lie further from one edge or both than is given, and one just inside the true gap may be missed.", "Another form of this crystal is 1 meV per atom lower, so this one may be unstable to a distortion that this supercell can't hold."]}, "run_times": {"this_property": ["Our DFT code, r²SCAN single point (4 atoms, 196 k-points): 4 s on 4 vCPUs (AMD EPYC).", "Our DFT code, HSE06 single point with band energies (4 atoms, 108 k-points, bands at 2 k-points): 7 s on 16 vCPUs (AMD EPYC).", "Our DFT code, r²SCAN single point with band energies (4 atoms, 320 k-points, bands at 4 k-points): 6 s on 4 vCPUs (AMD EPYC).", "Our DFT code, r²SCAN DFPT Γ-point phonons, permittivity and Born charges with their ground state (4 atoms, 196 k-points, further k-points of its own for the field's response): 16 s on 4 vCPUs (AMD EPYC).", "pydefect, finite-size charge corrections, 13 runs: 2 to 5 s each on 4 vCPUs (AMD EPYC), summing to 41 s.", "Its runs, timed or not, include those on the perfect crystal, and the semilocal search for the defect's structures."]}}